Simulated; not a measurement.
{"property": "core-level binding energies and their shifts (XPS)", "surface": "bare amorphous Al₂O₃", "species": "SiMe3(NMe2) ((dimethylamino)trimethylsilane), after a reaction on the surface. It is split into C4H12NSi (bonded to the surface's Al and O) and CH3 (bonded to the surface's Al). Within the adsorbate 1 Si–C bond opened.", "structure_from": "r²SCAN+rVV10 in our DFT code relaxed it, after a search with a learned potential. That search was for the whole adsorbate and met this product on the way, so other products may lie lower, and the barrier to it wasn't calculated. In that functional it lies at -2.56 eV from the clean slab and the free adsorbate.", "series": ["Core levels of the products of the adsorption of SiMe3(NMe2) on bare Al₂O₃, changing its form and face", "Core levels of the products of the adsorption of SiMe3(NMe2) on amorphous Al₂O₃, changing how the surface is ended"], "slab": "The slab was cut from a glass that the learned potential PET-MAD-S 1.6 quenched from the melt, and that r²SCAN+rVV10 relaxed to zero stress. Its lower part is held, and carries three split water molecules. That potential placed the water, and annealed the slab, and r²SCAN+rVV10 then chose among several forms. Here its cell has 36 Al, 57 O, 21 H, Si, 5 C and N in all, on 1.11 nm², which makes 0.90 of the added species per nm². This is one patch of 1.1 nm² of one glass, whose sites differ from each other and from other patches'.", "definition": "A binding energy is the energy that takes one electron out of that atom's core shell, with the other electrons relaxed and the nuclei held, as in the main line of an X-ray photoelectron spectrum (XPS). It counts from the clean face's vacuum level, with the substrate's own lines held where they are on the clean face, as spectra are aligned in practice. A measured spectrum counts from the sample's Fermi level, and so lies several eV lower, so it's the distances between the lines here, the substrate's included, that compare with one. A shift is this line less the other, so that a positive one is a higher binding energy. Its initial-state part is the change in the depth of the shell's Kohn–Sham level without a hole, and its final-state part is the rest, which is negative where the hole is better screened. Satellites, multiplets and vibrations are left out.", "method": "Plane-wave PAW DFT in VASP 6.6.1, in r²SCAN, HSE06 and PBEsol, all on that one structure, with a cutoff of 450 eV, real-space projectors, Gaussian smearing of 0.05 eV, the Γ point, and the Coulomb kernel cut off across the vacuum. The PAW files are Al_GW, O, H, Si_GW, C and N_GW. Each energy is the difference of two self-consistent total energies, with and without the hole (ΔSCF). The hole is spherical and has no spin, and the rest of the core is frozen. The runs have no spin. The electron leaves the slab. Our own classical correction turns the thin slab, with a hole in every cell, into a thick solid with one hole. It treats the hole as a charge in a layered dielectric (after Komsa and Pasquarello, Phys. Rev. Lett. 110, 095505, 2013), whose permittivity is the slab's own answer to a field in r²SCAN. With a hole the bands' fillings are held, with few or no empty bands, so VASP's warnings of too few bands and of their order are expected. The energy is minimised until a step gains under 3 meV, or for at most 16 steps (twice, if those still gain over 30), in PBEsol from the ground state's orbitals, and then in each other functional from the last one's. That aims at the state which grows out of the ground state, though where the hole pulls an empty level down, electrons can drift into it. Charges are Bader's, from critic2, and count the hole's own. They're only a rough guide to a shift, since a hole makes its atom's basin swell, and the border between two atoms of one element moves easily. So a species' gain of Bader electrons overstates what the hole draws from the slab, most of all where its atom is bonded to the surface. A bond here is a distance within about 0.4 Å of the sum of two covalent radii. For H that is 0.3 Å, so a line's fragment may be named without an H that bridges to the surface.", "scale": "The calculation gives only differences, so each functional is made to match one measured line of each element, which no shift depends on: Si 2p3/2 at 107.1 eV in SiH4 gas (our estimate from the 107.3 eV that Ozaki et al., 2016 give for Si 2p, which we take for the doublet's centre); N 1s at 405.52 eV in NH3 gas (as given by Jana and Herbert, 2023); C 1s at 290.84 eV in CH4 gas (as given by Wang and Chong, 2025); O 1s at 539.9 eV in H2O gas (as given by Ozaki et al., 2016); Al 2p3/2 at 72.7 eV from the Fermi level in aluminium (as given by Preobrajenski et al., 2021), with HSE06 made to match r²SCAN on AlCl3 gas instead. ", "known_errors": "Our lab check was on OH, water and small molecules on oxides, half of them on TiO₂. r²SCAN missed 14 measured shifts between two lines of one element in one sample by 0.30 eV on average, or 11% of their mean size (HSE06 by 0.31 eV and PBEsol by 0.29 eV), and by 1.1 at most, and had the right sign in 14 of the 14 of 0.2 eV or more. It missed 4 distances between lines of unlike elements by 0.34 eV on average, or 0.16% (HSE06 by 0.26 eV and PBEsol by 0.53 eV), and by 0.5 at most. That met our own marks. It had no case like this one, with such a species on this sort of substrate, so these values' errors may be larger. The scale of Al is set in a metallic crystal, and carries over to other materials less well. On such scales r²SCAN's binding energies of gases were off from measurements by -0.1 to +0.1 eV for Sn, -1.2 to -0.3 eV for Ti, -1.1 to -0.3 eV for Cr, +0.3 to +0.4 eV for Fe and +0.2 to +0.9 eV for Co (at most 0.3%), and no other element was tested. A distance between such a line and another element's has that error too, and shifts between like compounds should be surer. On the molecules by which we chose the PAW files, r²SCAN's shifts differed on average from those of all-electron PySCF, whose whole core relaxes, by 0.18 eV for Si (7%; 6 molecules; 0.11 eV in the final-state part alone), 0.04 eV for N (1%; 8 molecules; 0.02 eV in the final-state part alone), 0.05 eV for C (1%; 10 molecules; 0.03 eV in the final-state part alone), 0.03 eV for O (2%; 8 molecules; 0.05 eV in the final-state part alone) and 0.15 eV for Al (6%; 6 molecules; 0.09 eV in the final-state part alone). In tests on a few insulators and semiconductors, a line moved by 0.03 eV on average and 0.16 at most with the holes twice as far apart, at the same coverage (21 holes, in PBEsol); by 0.03 eV on average and 0.10 at most with a thicker slab (9 holes, in PBEsol); by 0.01 eV on average and 0.08 at most with a finer k-mesh (15 holes, in PBEsol); by 0.03 eV on average and 0.13 at most with a cutoff of 600 eV and exact projectors (9 holes, in r²SCAN). Between our thin slabs of one compound, the distance of the substrate's own lines from each other varies by up to about 0.4 eV (0.7 in SrTiO₃). No shift of a surface species from a free molecule was checked against measurements, and such a one also has the error of the face's vacuum level. The lines are for this coverage, and include the field of the species in the other cells. In three PBEsol tests outside metals, a quarter of the coverage moved a line by 0.14 to 0.37 eV, or 14 to 27% of the species' change to the vacuum level. A line also depends on its structure: bonds 0.02 Å shorter moved one molecule's Hf 4f by 0.22 eV.", "substrate": {"about": "Its own lines are of a hole on one atom near the clean slab's middle, which is only 4 Å under its outermost atoms, moved by their initial-state shifts to the mean of that element's atoms there.", "binding_energy_eV": {"Al 2p3/2": {"r²SCAN": 80.01, "HSE06": 79.96, "PBEsol": 79.77}, "O 1s": {"r²SCAN": 536.87, "HSE06": 536.83, "PBEsol": 536.89}}, "standard_deviation_of_those_atoms'_levels_in_r²SCAN_eV": {"Al": 0.31, "O": 0.49}, "electronic_permittivity_in_the_slab's_middle_in_r²SCAN": 2.8, "change_of_the_vacuum_level_from_the_clean_face's_in_r²SCAN_eV": -1.15}, "lines": [{"line": "Si 2p3/2", "atom": "Si1", "which_is": "Si in C4H12NSi, bonded to N and 2 C, and to O of the surface", "atoms_like_it_with_itself": 1, "bond_lengths_ang": {"N": [1.79], "C": [1.85, 1.85], "surface O": [1.65]}, "height_over_the_clean_face's_outermost_heavy_atom_ang": 1.5, "binding_energy_eV": {"r²SCAN": 107.38, "HSE06": 107.43, "PBEsol": 107.28}, "shifts": [{"from": "free SiMe3(NMe2)'s Si bonded to N and 3 C", "eV": {"r²SCAN": 1.53, "HSE06": 1.55, "PBEsol": 1.42}, "initial-state_part_in_r²SCAN_eV": 2.21, "final-state_part_in_r²SCAN_eV": -0.68}], "in_r²SCAN": {"bader_charge_without_and_with_the_hole_e": [2.94, 2.43], "species'_gain_of_bader_electrons_with_the_hole": 0.23, "correction_for_the_hole's_images_already_included_eV": 3.06}}, {"line": "N 1s", "atom": "N2", "which_is": "N in C4H12NSi, bonded to 2 C and Si, and to Al of the surface", "atoms_like_it_with_itself": 1, "bond_lengths_ang": {"C": [1.47, 1.48], "Si": [1.79], "surface Al": [2.2]}, "height_over_the_clean_face's_outermost_heavy_atom_ang": 1.2, "binding_energy_eV": {"r²SCAN": 405.16, "HSE06": 405.24, "PBEsol": 405.27}, "shifts": [{"from": "free SiMe3(NMe2)'s N bonded to 2 C and Si", "eV": {"r²SCAN": 1.43, "HSE06": 1.48, "PBEsol": 1.38}, "initial-state_part_in_r²SCAN_eV": 2.35, "final-state_part_in_r²SCAN_eV": -0.92}], "in_r²SCAN": {"bader_charge_without_and_with_the_hole_e": [-1.55, -1.34], "species'_gain_of_bader_electrons_with_the_hole": 0.12, "correction_for_the_hole's_images_already_included_eV": 3.03}}, {"line": "C 1s", "atom": "C3", "which_is": "C in CH3, bonded to 3 H, and to Al of the surface", "atoms_like_it_with_itself": 1, "bond_lengths_ang": {"H": [1.09, 1.09, 1.1], "surface Al": [1.97]}, "height_over_the_clean_face's_outermost_heavy_atom_ang": 1.6, "binding_energy_eV": {"r²SCAN": 289.01, "HSE06": 289.05, "PBEsol": 289.07}, "shifts": [{"from": "free SiMe3(NMe2)'s C bonded to 3 H and Si", "eV": {"r²SCAN": -0.67, "HSE06": -0.65, "PBEsol": -0.67}, "initial-state_part_in_r²SCAN_eV": 0.2, "final-state_part_in_r²SCAN_eV": -0.87}], "in_r²SCAN": {"bader_charge_without_and_with_the_hole_e": [-0.7, -1.34], "species'_gain_of_bader_electrons_with_the_hole": 0.16, "correction_for_the_hole's_images_already_included_eV": 3.05}}, {"line": "C 1s", "atom": "C4", "which_is": "C in C4H12NSi, bonded to 3 H and N", "atoms_like_it_with_itself": 2, "bond_lengths_ang": {"H": [1.09, 1.09, 1.1], "N": [1.47]}, "height_over_the_clean_face's_outermost_heavy_atom_ang": 1.5, "binding_energy_eV": {"r²SCAN": 291.72, "HSE06": 291.76, "PBEsol": 291.64}, "shifts": [{"from": "free SiMe3(NMe2)'s C bonded to 3 H and N", "eV": {"r²SCAN": 0.55, "HSE06": 0.59, "PBEsol": 0.5}, "initial-state_part_in_r²SCAN_eV": 1.46, "final-state_part_in_r²SCAN_eV": -0.91}], "in_r²SCAN": {"bader_charge_without_and_with_the_hole_e": [0.28, -0.78], "species'_gain_of_bader_electrons_with_the_hole": 0.1, "range_of_the_like_atoms'_initial-state_shifts_from_this_one_eV": [0.0, 0.08], "correction_for_the_hole's_images_already_included_eV": 3.03}}, {"line": "C 1s", "atom": "C5", "which_is": "C in C4H12NSi, bonded to 3 H and Si", "atoms_like_it_with_itself": 2, "bond_lengths_ang": {"H": [1.09, 1.09, 1.09], "Si": [1.85]}, "height_over_the_clean_face's_outermost_heavy_atom_ang": 1.5, "binding_energy_eV": {"r²SCAN": 290.24, "HSE06": 290.28, "PBEsol": 290.24}, "shifts": [{"from": "free SiMe3(NMe2)'s C bonded to 3 H and Si", "eV": {"r²SCAN": 0.56, "HSE06": 0.59, "PBEsol": 0.5}, "initial-state_part_in_r²SCAN_eV": 1.35, "final-state_part_in_r²SCAN_eV": -0.79}], "in_r²SCAN": {"bader_charge_without_and_with_the_hole_e": [-0.8, -1.43], "species'_gain_of_bader_electrons_with_the_hole": 0.09, "range_of_the_like_atoms'_initial-state_shifts_from_this_one_eV": [0.0, 0.15], "correction_for_the_hole's_images_already_included_eV": 3.06}}, {"line": "O 1s", "atom": "O6", "which_is": "surface O bonded to 2 Al, and to Si of the species", "atoms_like_it_with_itself": 1, "bond_lengths_ang": {"Al": [1.82, 2.05], "species Si": [1.65]}, "height_over_the_clean_face's_outermost_heavy_atom_ang": 0.2, "binding_energy_eV": {"r²SCAN": 537.6, "HSE06": 537.54, "PBEsol": 537.6}, "shifts": [{"from": "the substrate's own line", "eV": {"r²SCAN": 0.73, "HSE06": 0.72, "PBEsol": 0.71}, "initial-state_part_in_r²SCAN_eV": 0.67, "final-state_part_in_r²SCAN_eV": 0.06}], "in_r²SCAN": {"bader_charge_without_and_with_the_hole_e": [-1.66, -0.95], "correction_for_the_hole's_images_already_included_eV": 2.93}}, {"line": "Al 2p3/2", "atom": "Al7", "which_is": "surface Al bonded to 3 O, and to C of the species", "atoms_like_it_with_itself": 1, "bond_lengths_ang": {"O": [1.72, 1.8, 1.82], "species C": [1.97]}, "height_over_the_clean_face's_outermost_heavy_atom_ang": 0.0, "binding_energy_eV": {"r²SCAN": 78.97, "HSE06": 78.91, "PBEsol": 78.83}, "shifts": [{"from": "the substrate's own line", "eV": {"r²SCAN": -1.05, "HSE06": -1.05, "PBEsol": -0.94}, "initial-state_part_in_r²SCAN_eV": -1.19, "final-state_part_in_r²SCAN_eV": 0.14}], "in_r²SCAN": {"bader_charge_without_and_with_the_hole_e": [2.43, 2.78], "correction_for_the_hole's_images_already_included_eV": 2.88}}, {"line": "Al 2p3/2", "atom": "Al8", "which_is": "surface Al bonded to 5 O, and to N of the species", "atoms_like_it_with_itself": 1, "bond_lengths_ang": {"O": [1.79, 1.87, 1.9, 1.91, 2.05], "species N": [2.2]}, "height_over_the_clean_face's_outermost_heavy_atom_ang": -0.9, "binding_energy_eV": {"r²SCAN": 80.23, "HSE06": 80.19, "PBEsol": 79.95}, "shifts": [{"from": "the substrate's own line", "eV": {"r²SCAN": 0.22, "HSE06": 0.22, "PBEsol": 0.18}, "initial-state_part_in_r²SCAN_eV": 0.26, "final-state_part_in_r²SCAN_eV": -0.04}], "in_r²SCAN": {"bader_charge_without_and_with_the_hole_e": [2.51, 2.92], "correction_for_the_hole's_images_already_included_eV": 2.8}}], "agreement_of_the_functionals": {"shifts_whose_sign_they_agree_on": 8, "shifts_whose_sign_they_disagree_on": 0, "their_mean_span": "0.07 eV, or 9% of the shifts' mean size"}, "clean_face's_top_atoms'_binding_energies_in_r²SCAN_eV": ["O bonded to 3 Al, 0.7 Å deep: 536.45", "O bonded to 3 Al, 1.3 Å deep: 537.56", "Al bonded to 4 O, 1.8 Å deep: 80.06", "O bonded to 2 Al, 1.2 Å deep: 535.84", "O bonded to 2 Al, 0.9 Å deep: 536.95", "Al bonded to 5 O, 0.9 Å deep: 79.80", "Al bonded to 5 O, 2.2 Å deep: 80.39", "Al bonded to 3 O, 0.5 Å deep: 79.98"], "structure": {"about": "In Å, with z along the outward normal. The atoms with lines are numbered, and the rest of the species and the slab's nearest atoms follow.", "cell_ang": [[10.363, 0.0, 0.0], [-0.074, 10.699, 0.0], [0.0, 0.0, 25.0]], "atoms": ["Si1 0.00 0.00 0.00", "N2 -1.10 -1.37 -0.30", "C3 3.66 -0.89 0.09", "C4 -2.54 -1.15 -0.07", "C5 -0.88 1.63 0.00", "O6 0.91 -0.25 -1.36", "Al7 2.72 -0.29 -1.54", "Al8 -0.40 -1.45 -2.38", "H 4.70 -1.09 -0.19", "H 3.69 -0.16 0.90", "H 3.28 -1.83 0.49", "H -0.14 2.43 -0.08", "H -1.42 1.77 0.94", "H -1.58 1.75 -0.82", "C 0.87 -0.18 1.62", "H 1.54 0.66 1.80", "H 1.46 -1.10 1.72", "H 0.12 -0.17 2.42", "C -0.71 -2.62 0.38", "H 0.36 -2.80 0.26", "H -1.25 -3.46 -0.08", "H -0.96 -2.59 1.44", "H -2.87 -0.23 -0.54", "H -2.76 -1.09 1.00", "H -3.11 -1.98 -0.48", "O 3.43 1.08 -2.29", "O 0.69 -2.86 -2.18", "O 3.06 -1.53 -2.80", "O -1.55 -0.02 -2.74", "O 0.48 -1.22 -4.05", "O -1.97 -2.47 -2.76", "O -1.68 -7.97 -3.05", "Al -2.91 -1.03 -3.27", "O -4.50 -0.37 -2.74", "Al 1.86 -2.42 -3.71", "Al 4.73 -1.72 -3.23", "Al -1.08 1.22 -3.82", "Al 5.00 1.29 -2.91", "O 5.35 -3.21 -2.76", "Al 0.70 -4.46 -2.76", "O 0.56 -6.11 -2.39", "Al -2.10 -3.85 -3.82", "O 0.61 -8.73 -3.82", "O -0.43 -4.28 -4.22", "Al -0.17 -7.17 -3.48", "Al -3.17 -7.07 -3.31", "O -2.82 -1.13 -4.98"]}, "run_times": ["the ground state of a slab in VASP, in PBEsol and then r²SCAN and then HSE06, with its answer to a field (121 atoms): 708 s on 16 vCPUs (AMD EPYC).", "a core hole of a slab in VASP, in PBEsol and then r²SCAN and then HSE06, 8 runs (121 atoms): 305 to 479 s each on 16 vCPUs (AMD EPYC, Intel Xeon)."]}